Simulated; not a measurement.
{"formula": "Ba", "space_group": "Im-3m", "property": "sound speeds, the Debye temperature, and rough estimates of the thermal conductivity", "method": {"name": "Christoffel's equation for sound, starting from the crystal as relaxed in vdW-DF3-opt2", "program": "VASP 6.6.1", "run_in": "vdW-DF3-opt2", "by_quantity": ["Debye temperature, longitudinal speed of sound, transverse speed of sound: vdW-DF3-opt2, from the elastic constants"], "in_general": "The elastic constants, from strained cells in the ground state's own method, give the speeds and the Debye temperature. Cahill's model gives the conductivity of a glass, and Slack's formula a rough one for the crystal, with no scattering calculated and the anharmonicity guessed from Poisson's ratio. In our test on 51 measured crystals, with r²SCAN's elastic constants, Slack's was typically off by a factor of 2.6, either way. The ground state's own program gives the stresses. Our own scripts fit the elastic constants to them, and apply the published formulas."}, "values": {"longitudinal_sound_speed_of_a_polycrystal_in_km/s": 2.14, "shear_sound_speed_of_a_polycrystal_in_km/s": 1.25, "Debye_mean_of_the_sound_speeds_in_km/s": 1.33, "highest_sound_speed_in_any_direction_in_km/s": 2.5, "lowest_sound_speed_in_any_direction_in_km/s": 0.8, "acoustic_impedance_of_a_polycrystal_in_MRayl": 8.3, "Debye_temperature_from_the_elastic_constants_in_K": 102, "least_lattice_thermal_conductivity_at_300_K_by_Cahill's_model_in_W/(m_K)": 0.17, "lattice_thermal_conductivity_at_300_K_by_Slack's_formula_in_W/(m_K)": null}, "structure": {"cell": {"a": 4.892}, "sites": [["Ba", "2a", 0, 0, 0]], "relaxed_in": "vdW-DF3-opt2", "starting_structure": "a measured one from the Crystallography Open Database"}, "notes_on_the_results": {"notes": ["Sound, from the elastic constants by VASP's vdW-DF3-opt2: in a polycrystal 2.14 km/s lengthwise and 1.25 in shear, from a bulk modulus of 9.6 GPa, a shear modulus of 6.1 GPa and a density of 3.90 g/cm³. Its acoustic impedance is 8.3 MRayl.", "The three waves' speeds in km/s are 1.82, 1.69 and 1.69 along a. Over all directions they range from 0.80 to 2.50.", "Debye temperature: 102 K, from a mean speed of 1.33 km/s, which is over the single crystal's directions and weights the slowest waves most.", "Cahill's model gives 0.17 W/(m K) at 300 K for the conductivity that its lattice would have as a glass, which is roughly the least that it could have.", "In vdW-DF3-opt2 it is a metal, whose electrons carry and scatter heat, so Slack's estimate is left out."]}, "run_times": {"this_calculation": ["The learned potential PET-OMat, finite-difference Hessian to precondition DFT's relaxation, 2 runs (1 atom): 1 s each on 4 vCPUs (AMD EPYC).", "VASP, vdW-DF3-opt2 relaxation in a fixed cell for the elastic constants, 2 runs (1 atom, 19×19×19 k-mesh, 1 step): 67 to 83 s each on 16 vCPUs (AMD EPYC).", "Together these used 40 vCPU-minutes."]}}